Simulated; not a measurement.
{"formula": "Sr2CoAuN", "space_group": "P4/mmm", "property": "magnetic ground state among collinear orders", "method": {"name": "r²SCAN", "program": "dft", "known_error": "On metals of V to Ni other than oxides and halides in our tests, it told rightly whether a magnet has a net moment or is an antiferromagnet in 82 of 96, made strong magnets' net moments 14% too large on average, and gave moments to 13 of 22 that have no magnetic order. Its competing phases and elements may have used any of our builds. Put on one zero, their energies agreed within 0.13 meV per atom in nine of ten, but about one magnetic run in fifty ended in another state."}, "notes": ["The moments are spins alone, and a site's is that within a sphere whose radius is about 0.4 of its atom's shortest bond.", "The values with spin–orbit coupling rest on a further run, with no atom moved and the spins started along c. All the others leave it out.", "Plain r²SCAN's moments in the antiferromagnetic metals that we tested were about right where the measured ones are large, but 1 to 2 μB too high where those are about 2 μB or less. Plain r²SCAN also gives moments, small or large, to many metals that have no magnetic order."], "caution": "Some of these results are doubtful; see the notes after them.", "structure": {"cell": {"a": 5.404, "c": 3.571}, "sites": [["Sr", "2e", 0, 0.5, 0.5], ["Co", "1a", 0, 0, 0], ["Au", "1c", 0.5, 0.5, 0], ["N", "1b", 0, 0, 0.5]], "relaxed_in": "r²SCAN", "starting_structure": "a calculated one from the Open Quantum Materials Database"}, "values": {"magnetic_order": "antiferromagnetic", "kind_of_order_is_decided_in_this_method": true, "net_moment_μB_per_formula_unit": 0.0, "site_moments_μB": {"Co": [1.29, -1.29]}, "with_spin_orbit": {"sizes_of_spin_moments_μB": {"Co": 1.3}}, "without_it_on_the_same_k_points": {"sizes_of_spin_moments_μB": {"Co": 1.28}}, "list_of_orders": [{"order": "the ground state's order (spins opposed in all of the Co–Co pairs at 3.53 Å and none at 5.40 Å)", "energy_meV_per_magnetic_atom": -154}, {"order": "spins opposed in all of the Co–Co pairs at 3.53 Å and all at 5.40 Å", "energy_meV_per_magnetic_atom": -149}, {"order": "spins opposed in all of the Co–Co pairs at 3.53 Å and 1/4 at 5.40 Å", "energy_meV_per_magnetic_atom": -142}, {"order": "spins opposed in all of the Co–Co pairs at 3.53 Å and half at 5.40 Å", "energy_meV_per_magnetic_atom": -132}, {"order": "parallel spins (0.1 μB on Co)", "energy_meV_per_magnetic_atom": 0}]}, "ground_state": {"method": "r²SCAN", "program": "dft", "energy_above_hull_meV_per_atom": 35}, "notes_on_the_results": {"notes": ["By their coarse meshes of k-points, the list's energies can be several meV off.", "Spins are opposed in all of the Co–Co pairs at 3.57 Å. The spins form alternating (001) layers, 3.6 Å apart. The pairs that N bridges at over 140° are Co–N–Co at 3.57 Å (180°), all opposed.", "This is the lowest state found from ten collinear starts. The list's distances and energies, per Co, are from rougher runs with fewer k-points, on the structure relaxed from parallel spins. With the two compared states relaxed and with the full k-points, this state lies 174 meV per Co below parallel spins. The list leaves out further states, from −16.6 up."]}}